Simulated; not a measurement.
{"formula": "MnSb2F12", "space_group": "P-1", "property": "surface energy and band edges", "of": {"face": "(0 0 1)", "termination": "F, with F at 0.68 Å, F at 1.35 Å and Sb at 1.49 Å beneath it as cut"}, "method": {"name": "r²SCAN+U+rVV10 (U = 1.7 eV on Mn) on a slab, with HSE06 for the band edges that are marked so", "program": "dft", "known_error": "Magnets with a gap are untested, and on ten faces of other crystals ionisation energies were on average 0.8 eV too low in r²SCAN and 0.4 eV off in HSE06, and up to 1.7 and 1.1 too low. No slab in those tests had a U."}, "notes": ["The slab was started in the crystal's magnetic order, and no other was tried at the face.", "Layers, chains or molecules can stay where the learned potential left them, with forces under the limit, so the outer atoms' moves are unsure.", "The moments are sizes, for each element's outermost atoms, however deep those lie. Each is within a sphere whose radius is about 0.4 of its atom's shortest bond, so a change in that bond at the face changes the value by that alone.", "The cut breaks no bond between nearest neighbours.", "With a U, the d or f electrons at a face may have several states, and no other was sought.", "The slab is bare and stoichiometric. A learned potential (PET-OMat) chose its cut and starting positions, from which r²SCAN+U+rVV10 relaxed it, with its middle held. A reconstruction may have been missed.", "The values leave out spin–orbit coupling.", "The remaining notes are on the crystal's structure and ground state.", "In our tests on five chlorides and bromides, the gap in r²SCAN with a U was up to 1.5 eV too narrow. We have tested no fluoride, whose gap may be several eV too narrow.", "r²SCAN+U+rVV10 can choose the wrong magnetic order, or give one to a crystal that really has none."], "structure": {"cell": {"a": 4.988, "b": 5.497, "c": 8.547, "alpha": 74.42, "beta": 89.86, "gamma": 63.13}, "sites": [["Mn", "1a", 0, 0, 0], ["Sb", "2i", 0.2569, 0.5153, 0.7292], ["F", "2i", 0.0337, 0.2583, 0.4536], ["F", "2i", -0.0037, 0.7292, 0.8657], ["F", "2i", 0.0651, 0.2728, 0.7939], ["F", "2i", 0.4473, 0.7432, 0.7125], ["F", "2i", 0.4737, 0.7334, 0.0646], ["F", "2i", 0.4651, 0.7369, 0.3706]], "relaxed_in": "r²SCAN+U+rVV10 (U = 1.7 eV on Mn)", "starting_structure": "a measured one from the Crystallography Open Database", "slab": {"atoms": 90, "thickness_A": 24.5, "surface_cell": {"a": 4.99, "b": 9.81, "gamma": 90.1}}}, "values": {"surface_energy_J_per_m2": 0.15, "cleavage_energy_meV_per_A2": 18.2, "ionisation_energy_eV": 9.28, "electron_affinity_eV": 5.78, "ionisation_energy_hse06_eV": 10.1, "electron_affinity_hse06_eV": 5.46, "gap_at_face_eV": 3.5, "tensile_surface_stress_averaged_over_directions_N_per_m": 0.0, "outer_atoms_move_out_from_slab_middle_A": {"F": 0.01}, "moment_within_spheres_of_topmost_atoms_μB": {"Mn": 4.28}, "their_moment_within_spheres_in_the_crystal_μB": {"Mn": 4.28}}, "ground_state": {"method": "r²SCAN+U+rVV10", "program": "dft", "energy_above_hull_meV_per_atom": 0, "magnetic_order": "antiferromagnetic"}, "notes_on_the_results": {"notes": ["The remaining notes are on the crystal's structure and ground state.", "Its volume ends 7% smaller than in the measured structure from which it began. The calculation leaves out thermal and zero-point expansion."]}, "run_times": {"this_property": ["The learned potential PET-OMat, first guess at the structure, which DFT may not use (30 atoms): 9 s on 4 vCPUs (Intel Xeon).", "The learned potential PET-OMat, screening and relaxations of candidate slabs, 4 runs: from 2.3 min (at most 96 atoms, 1 face) to 8.2 min (at most 96 atoms, 11 faces) on 16 vCPUs, summing to 20 min.", "r²SCAN+U+rVV10 relaxation in a fixed cell, 8 runs (spin-polarised, cell with vacuum): from 31 s (60 atoms, 8 k-points, 4 steps) to 5.8 min (150 atoms, 4 k-points, 10 steps) on 16 vCPUs (AMD EPYC), summing to 20 min.", "r²SCAN+U+rVV10 single point, 15 runs (spin-polarised): from 14 s (30 atoms, 45 k-points) to 2.7 min (150 atoms, 10 k-points, cell with vacuum) on 16 vCPUs (AMD EPYC), summing to 17 min.", "r²SCAN+U+rVV10 single point with band energies, 6 runs (spin-polarised): from 10 s (30 atoms, 24 k-points, bands at 1 k-point) to 8.9 min (150 atoms, 10 k-points, bands at 22 k-points, cell with vacuum) on 16 vCPUs (AMD EPYC), summing to 24 min.", "HSE06 single point with band energies (30 atoms, 18 k-points, bands at 4 k-points, spin-polarised): 89 s on 16 vCPUs (AMD EPYC).", "HSE06 single point, 2 runs (60 atoms, 6 k-points, spin-polarised, cell with vacuum): 48 to 57 min each on 16 vCPUs (AMD EPYC).", "HSE06 single point, 2 runs (90 atoms, 3 k-points, spin-polarised, cell with vacuum): 49 to 82 min each on 32 vCPUs.", "Together these used 120 vCPU-hours.", "These runs were for 4 cuts of its faces together."]}}